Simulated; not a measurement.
{"formula": "La6Se5S", "space_group": "C2/m", "property": "optical response and colour of a metal", "method": {"name": "r²SCAN+rVV10", "program": "dft", "known_error": "In our tests on 21 metals, its reflectance near 633 nm missed the measured one by 4 percentage points in the median, but by 19 to 28 in copper, TiN and AuAl₂, and in an earlier test by 38 in VN."}, "notes": ["The spectrum is that of independent particles, without local fields or spin–orbit coupling. The free electrons' damping isn't calculated, but taken as 0.1 eV. The transitions between bands are smeared by 0.1 eV, and their lifetimes, which would smooth peaks and dips, are left out.", "A reflectance is a flat surface's at normal incidence, and the colour is that of its mirror reflection in daylight. They and ε are means over polarisations. The film is free-standing and has that mean ε, and the sunlight is AM1.5G. The sphere is far smaller than the wavelength, and a value for a range is a mean over photon energy.", "r²SCAN+rVV10 misplaces the f levels of La, so the transitions from or to them are unreliable.", "The lowest plasmon is taken as the first energy at which ε₁ rises through zero with an ε₂ under 2, or under 5 if that zero is sharp. The strongest peak of energy loss can lie far higher. Over 8 eV ε₁ often grazes zero, so the plasmon can be many eV wide, and another zero could have counted. Its energy hasn't been tested against measurement."], "structure": {"cell": {"a": 7.409, "b": 12.82, "c": 7.403, "beta": 109.49}, "sites": [["La", "4i", 0.2568, 0, 0.7433], ["La", "8j", 0.2423, 0.3379, 0.7412], ["Se", "2a", 0, 0, 0], ["Se", "4g", 0, 0.3298, 0], ["Se", "4h", 0, 0.1662, 0.5], ["S", "2d", 0, 0.5, 0.5]], "relaxed_in": "r²SCAN+rVV10", "starting_structure": "a calculated one from the Alexandria database"}, "values": {"unscreened_plasma_energy_of_free_electrons_eV": 4.26, "least_unscreened_plasma_energy_over_polarisations_eV": 3.92, "polarisation_of_plasmon_and_onset": "in the direction in which the crystal conducts best", "lowest_plasmon_eV": 11.5, "interband_onset_eV": null, "reflectance_percent": {"450 nm": 19, "550 nm": 20, "633 nm": 43, "650 nm": 51}, "permittivity_at_633_nm": {"ε1": -1.7, "ε2": 2.2}, "interband_ε2": {"0.5 eV": 36, "0.75 eV": 11, "1 eV": 5.0, "1.25 eV": 2.9, "1.5 eV": 2.5, "2 eV": 2.1, "3 eV": 1.9, "5 eV": 7.0}, "plasmonic_quality_−ε1/ε2_at_633_nm": 0.75, "colour_CIELAB": {"L*": 57, "a*": 13, "b*": 10, "C*": 17}, "sunlight_absorbed_by_an_opaque_piece_percent": 42, "daylight_through_a_10_nm_film_percent": 73, "width_of_hyperbolic_range_eV": 0.0, "absorption_of_a_small_sphere_in_water_um2_per_um3": {"400 to 700 nm": 37, "700 to 1350 nm": 16}, "mean_interband_ε2_from_800_to_2500_nm": 8.4}, "ground_state": {"method": "r²SCAN+rVV10", "program": "dft", "energy_above_hull_meV_per_atom": 3, "magnetic_order": "none"}, "notes_on_the_results": {"notes": ["The free electrons' plasma energy is 4.26 eV (4.5 at 5° from a, 4.4 along b and 3.9 nearly perpendicular to the ab plane). The plasmon is given for light polarised in the direction in which the crystal conducts best. That polarisation's ε₁ first rises through zero at 2.14 eV, but with an ε₂ of 2.6 that is too damped to count as a plasmon. With such a loss a zero counts only if its width is under a fifth of its energy, and this one's width is 0.63 eV. The lowest zero that is sharp, or has little loss, is the plasmon at 11.50 eV.", "Up to 8 eV, the mean ε₂ of the transitions between bands has local peaks of 3.7 at 2.4 eV and 9.0 at 5.9 eV. For light polarised in the direction in which the crystal conducts best, the ε₂ of the transitions between bands is already over 1 at 0.3 eV, the lowest energy that is looked at, so no onset is given. A clear window, in which it stays under 1 just above the plasmon, is looked for only where the plasmon lies under 5 eV.", "Between 0.5 and 5 eV, a small sphere of it in water absorbs with its most prominent peak at 1.83 eV, where its cross-section for each volume is 85 μm² per μm³ and ε is −3.2 + 2.3i. The sphere's plasmon needs ε₁ near −3.5 and a small ε₂."]}, "run_times": {"this_property": ["r²SCAN+rVV10 single point with independent-particle optics (12 atoms, 192 k-points, 242 bands, k·p interpolation between the k-points): 2.2 min on 16 vCPUs (AMD EPYC)."]}}